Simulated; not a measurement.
{"film": "amorphous In–Zn oxide (In:Zn = 5:1)", "defect": "one added H", "method": "Plane-wave PAW DFT in VASP 6.6.1, with the potentials In_d, Ga_d_GW, Zn, O and H, at 450 eV, in a periodic amorphous cell of about 72 metal atoms, made self-consistent at the one k-point (¼, ¼, ¼). Each run begins with a rough one in PBEsol, which in a charged cell gives a BRMIX warning, as it starts from neutral atoms. Every run is a single point at a structure that r²SCAN relaxed in our DFT code, in a cell that a learned potential had quenched. A defect's structure is a minimum from a search about one site. It needn't be the lowest there, nor its charge the stable one. The cell has one defect for about 100 O, and a uniform background cancels any charge. Its O are matched to the perfect film's by the least movement, which also names any vacant site, and a distance from the defect is from the nearest of that site and its H. r²SCAN and LAK are meta-GGAs, and HSE06 is a screened hybrid. A quadrupole coupling, as NMR sees it, is C_Q = eQV_zz/h, where V_zz is the largest principal value in size of the electric field gradient at the nucleus, with the atoms at rest and no spin. η is that tensor's asymmetry, from 0 to 1, and near 1 the sign of C_Q means little. Q is 2.85783 for ²H, −25.58 for ¹⁷O, 772 for ¹¹⁵In, 107 for ⁷¹Ga and 122 for ⁶⁷Zn, in mb (Pyykkö, Mol. Phys. 116, 1328, 2018), the last good to 8%. The cores are frozen, so their polarisation is left out. The atoms described are any H, any hydroxyl's O, the nearest metal to any H on metal and, where electrons are trapped, the nearby metal or pair of metals whose spheres gain most s electrons in r²SCAN. Beside an H, those must also match the metals that hold the electrons in our DFT code. If that leaves no O or no metal, the most changed one is added, which is that within 4 Å whose 1s level the defect moves most, up or down. In, Ga and Zn count as bonded to O within 2.65, 2.35 and 2.5 Å, and to H within 2.45, 2.2 and 2.25, and H to O within 1.3.", "film's_making": "The film is modelled by 7 cubic, periodic and stoichiometric cells of 174 atoms, with no surface and no hydrogen of their own. A learned potential cooled each from a melt, at 30 K/ps from 1,900 to 700 K, at no pressure. Most compositions were cooled more slowly, but those like this one then tend to crystallise. 1 more of this film's cells was dropped for beginning to crystallise. r²SCAN relaxed the cells to zero pressure, though a cube keeps a shear stress of about 1 GPa, and aged them: it put a vacancy (neutral, and +2) or a proton at each O, or a hydride beside each metal atom, relaxed, undid that and relaxed again, and kept any form that was over 0.04 eV lower with no O–O or metal–metal bond. A wider search can still find lower ones. A sputtered or ALD film isn't made so, and its structure may differ.", "known_errors": "Against PySCF's r²SCAN with all electrons in 11 small molecules, the gradients at In, Ga and Zn were on average 10 to 12% too small with the usual potentials, and 2 to 4% with semicore ones, which free the next s and p shells. With either they were about 4% too small at O, and 3% too large at H. In four cells of amorphous InGaZnO₄, semicore potentials raised In's by 10%, Ga's by 9% and Zn's by 4%. No value here is corrected for that. In five defects' cells with the usual potentials, a cutoff of 600 eV or four k-points moved an element's in r²SCAN by under 1% on average. No larger cell was tried, and no second code has repeated a film.", "lab_check": "Against seven measured couplings of Zn, Ga and O in crystalline oxides and hydroxides, r²SCAN's median miss was 20%, which misses our bar of 15%, LAK's 20% and HSE06's 18%. r²SCAN's were 20 to 26% too small at three Ga, 43% at the one Zn, and up to 17% too large at three O. With semicore potentials, which we tried afterwards, its median miss was 18%. We found none at In or H, or in a film.", "series": "Quadrupole couplings: added H atoms in amorphous In–Zn oxide (In:Zn = 5:1)", "cell": {"name": "cell 4, site 76", "atoms_with_no_defect": "In60 Zn12 O102", "side_Å": 13.25, "film's_density_g/cm³": 6.63}, "charge": "+1", "hydrogen_is": "a hydroxyl", "atoms_within_4_Å_of_the_defect_or_described_below,_by_their_numbers_in_this_cell,_xyz_in_Å": "H 174: 0.00 0.00 0.00; O 81: 0.47 -0.74 -0.44; O 87: -1.68 0.84 0.12; In 17: 0.70 -2.18 1.15; In 7: -1.76 0.19 -1.88; In 28: 1.77 0.39 -1.88; O 116: 2.17 1.62 -0.28; In 5: -2.48 -0.93 0.97; O 142: -0.02 0.96 -2.67; O 126: -0.93 -1.29 2.35; O 83: 1.81 -0.74 2.32; In 41: 2.76 1.01 1.64; In 12: 0.12 0.19 3.44; In 54: -1.83 2.73 1.05; O 72: -1.07 -3.34 0.60; O 91: -3.17 -1.29 -1.01; O 105: 2.03 -1.70 -2.53; O 151: -1.18 1.92 2.94; O 76: -1.63 -1.30 -3.36; O 148: 1.54 1.80 3.19", "nuclei": [{"nucleus": "²H of atom 174", "is": "a hydroxyl's H", "neighbours_(and_how_many_O_each_metal_has)": "nearest O at 0.981 and 1.88 Å; its O has In at 2.16 Å (6 O), In at 2.25 Å (5 O)", "C_Q_MHz": {"r²SCAN": 0.247, "LAK": 0.246, "HSE06": 0.249}, "η": {"r²SCAN": 0.07, "LAK": 0.07, "HSE06": 0.07}}, {"nucleus": "¹⁷O of atom 81", "is": "a hydroxyl's O", "neighbours_(and_how_many_O_each_metal_has)": "In at 2.16 Å (6 O), In at 2.25 Å (5 O); H at 0.981 Å", "from_the_defect_Å": 0.98, "in_the_perfect_film": "In at 2.12 Å (6 O), In at 2.19 Å (5 O), In at 2.27 Å (6 O)", "moved_from_there_Å": 0.45, "in_the_perfect_film_in_r²SCAN": {"C_Q_MHz": 4.72, "η": 0.4}, "C_Q_MHz": {"r²SCAN": -5.3, "LAK": -5.62, "HSE06": -5.3}, "η": {"r²SCAN": 0.78, "LAK": 0.64, "HSE06": 0.85}}, {"nucleus": "¹¹⁵In of atom 7", "is": "the most changed metal within 4 Å", "neighbours": "O at 2.06, 2.10, 2.11, 2.15 and 2.22 Å; nearest metal In at 3.14 Å", "from_the_defect_Å": 2.58, "in_the_perfect_film": "O at 2.04, 2.15, 2.18, 2.22, 2.26 and 2.27 Å; nearest metal In at 3.01 Å", "moved_from_there_Å": 0.2, "in_the_perfect_film_in_r²SCAN": {"C_Q_MHz": -192, "η": 0.98}, "C_Q_MHz": {"r²SCAN": 285, "LAK": 284, "HSE06": 300}, "η": {"r²SCAN": 0.27, "LAK": 0.27, "HSE06": 0.27}}], "other_atoms_within_4_Å": {"columns": "the atom (and its neighbours), its distance from the defect in Å, C_Q in MHz in the perfect film in r²SCAN, the same here in r²SCAN, LAK and HSE06, and η here in r²SCAN", "rows": ["O 87 (In3, was In4) 1.88 -2.29 3.43 3.10 3.72 0.81", "In 17 (6 O) 2.57 89 105 103 109 0.21", "In 28 (5 O) 2.61 94 170 167 180 0.53", "O 116 (In3) 2.72 5.01 4.82 4.41 5.11 0.16", "In 5 (5 O) 2.82 218 227 226 237 0.39", "O 142 (In2Zn) 2.84 5.06 5.13 4.65 5.44 0.40", "O 126 (In4) 2.84 2.82 -2.76 -2.56 -2.93 0.94", "O 83 (In4) 3.03 1.38 1.16 1.05 -1.23 0.95", "In 41 (5 O) 3.37 -187 -191 -189 -202 0.97", "In 12 (6 O) 3.45 136 164 162 172 0.64", "In 54 (5 O) 3.45 220 178 177 188 0.63", "O 72 (In2Zn, was In2Zn2) 3.56 1.51 -1.19 -1.01 1.32 0.96", "O 91 (In3Zn) 3.57 2.43 -2.47 -2.37 -2.53 0.96", "O 105 (In3Zn) 3.66 2.56 2.64 2.49 2.80 0.37", "O 151 (In3Zn) 3.70 1.96 2.11 1.90 2.29 0.60", "O 76 (In3) 3.96 5.32 5.36 4.99 5.62 0.31", "O 148 (In4) 3.97 1.59 1.53 1.37 1.68 0.39"]}, "run_times": ["r²SCAN ground state, with core levels and field gradients, in VASP, 2 runs (174 to 175 atoms): 573 to 715 s each on 16 vCPUs (AMD EPYC, Intel Xeon).", "LAK ground state, with core levels and field gradients, in VASP (175 atoms): 792 s on 16 vCPUs (AMD EPYC).", "HSE06 ground state, with core levels and field gradients, in VASP (175 atoms): 3,143 s on 16 vCPUs (Intel Xeon)."]}